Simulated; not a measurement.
{"formula": "Ba4Sr3", "space_group": "I4/mmm", "property": "electric field gradients and quadrupole couplings", "method": {"name": "r²SCAN", "program": "dft", "known_error": "In our tests on 74 crystals, none a known magnet or with a U, 83 quadrupole couplings lay typically 10% from the measured ones, but small ones can be far off, and in four salts with nearly degenerate d orbitals Fe's Mössbauer splittings were mostly 1.6 to 3 times too large."}, "notes": ["The gradients are for atoms at rest. Vzz is the tensor's principal value of largest size. A coupling is the size of eQVzz/h, for the isotope's tabulated quadrupole moment Q (Stone, IAEA, INDC(NDS)-0833, 2021). A site's number counts its element's sites in the structure's order."], "caution": "Some of these results are doubtful; see the notes after them.", "values": {"sites": {"Ba1": {"Vzz_1e21_V_per_m2": 1.32, "asymmetry": 0.0, "Vzz_axis": "along c", "isotope": "137Ba", "quadrupole_coupling_size_MHz": 7.51, "highest_NQR_line_MHz": 3.75}, "Ba2": {"Vzz_1e21_V_per_m2": 0.71, "asymmetry": 0.0, "Vzz_axis": "along c", "isotope": "137Ba", "quadrupole_coupling_size_MHz": 4.03, "highest_NQR_line_MHz": 2.02}, "Sr1": {"Vzz_1e21_V_per_m2": -0.47, "asymmetry": 0.0, "isotope": "87Sr", "quadrupole_coupling_size_MHz": 3.46, "highest_NQR_line_MHz": 0.576}, "Sr2": {"Vzz_1e21_V_per_m2": 0.56, "asymmetry": 0.0, "isotope": "87Sr", "quadrupole_coupling_size_MHz": 4.14, "highest_NQR_line_MHz": 0.69}}}, "structure": {"cell": {"a": 5.02, "c": 34.485}, "sites": [["Ba", "4e", 0, 0, 0.1464], ["Ba", "4e", 0, 0, 0.4286], ["Sr", "2a", 0, 0, 0], ["Sr", "4e", 0, 0, 0.2825]], "relaxed_in": "r²SCAN", "starting_structure": "a calculated one from the Alexandria database"}, "ground_state": {"method": "r²SCAN", "program": "dft", "energy_above_hull_meV_per_atom": 12, "magnetic_order": "ferromagnetic", "kind_of_order_is_decided_in_this_method": false}, "notes_on_the_results": {"notes": ["The run for the nuclei lost most of the crystal's weak moments, so its values aren't those of the magnetic state.", "At Sr1 and Sr2, a coarser mesh of k-points may change the gradient by up to a quarter, or by 0.04 × 10²¹ V/m² where it is small.", "The remaining notes are on the crystal's structure and ground state.", "The magnetic order is undecided, since a rougher run with opposed spins, which are slight within the atomic spheres, ended near or below parallel spins and wasn't followed up. DFT often gives a metal weak moments that the real one lacks, so this one's may not be real."]}, "run_times": {"this_property": ["r²SCAN single point with electric field gradients, 2 runs (7 atoms, spin-polarised): 3.1 min (484 k-points) and 4.5 min (1,024 k-points) on 16 vCPUs (AMD EPYC)."]}}